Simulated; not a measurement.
{"formula": "Na2C3O2", "space_group": "C2/c", "property": "dielectric response", "method": {"name": "r²SCAN perturbation theory, at 0 K", "program": "dft", "known_error": "In our tests against measurements, in r²SCAN, electronic permittivities of main-group and closed-shell compounds were typically 4% too high (65 crystals), and static ones under 20 were 4% off (85, mostly measured at room temperature)."}, "notes": ["The indices and the reflectance, at normal incidence, hold well below the gap and above the vibrations, and the polarisability is by Clausius and Mossotti's relation. A single permittivity is a mean over directions, and the single index and the reflectance follow from the mean electronic permittivity. The principal indices are listed lowest first, and the birefringence is their spread.", "Tensors have x along a and y in the plane of a and b, and a Born tensor is that of the atom at its site's listed position, with a row for each direction of the field. An element's sites are numbered in the structure's order.", "The listed frequencies are harmonic, at Γ and transverse, with each degenerate set given once. Stability away from Γ wasn't calculated.", "The remaining notes are on the crystal's structure and ground state.", "The gap in r²SCAN is typically 20 to 30% too narrow, by our tests."], "structure": {"cell": {"a": 9.314, "b": 7.281, "c": 6.322, "beta": 119.44}, "sites": [["Na", "8f", 0.1858, 0.1211, 0.2333], ["C", "4e", 0, 0.495, 0.25], ["C", "4e", 0, 0.6949, 0.25], ["C", "4e", 0, 0.8647, 0.25], ["O", "8f", 0.1376, 0.4147, 0.3331]], "relaxed_in": "r²SCAN", "starting_structure": "a measured one from the Crystallography Open Database"}, "values": {"static_permittivity": 5.4, "electronic_permittivity": 2.57, "ionic_permittivity": 2.84, "refractive_index": 1.6, "principal_refractive_indices": [1.473, 1.566, 1.753], "birefringence": 0.28, "reflectance_below_the_gap": 0.053, "electronic_polarisability_Å3_per_formula_unit": 7.64, "static_permittivity_tensor": [[5.71, 0, 0.32], [0, 5.49, 0], [0.32, 0, 5.01]], "electronic_permittivity_tensor": [[2.41, 0, 0.1], [0, 3.07, 0], [0.1, 0, 2.22]], "born_charges_e": [{"site": "Na", "mean": 1.11, "tensor": [[1.13, -0.09, 0.06], [0.04, 1.1, -0.19], [0.04, -0.08, 1.1]]}, {"site": "C1", "mean": 1.93, "tensor": [[2.31, 0, 0.75], [0, 2.57, 0], [0.74, 0, 0.91]]}, {"site": "C2", "mean": -0.73, "tensor": [[-0.45, 0, -0.11], [0, -1.5, 0], [-0.11, 0, -0.22]]}, {"site": "C3", "mean": -0.65, "tensor": [[-0.81, 0, 0.03], [0, -0.24, 0], [0.03, 0, -0.91]]}, {"site": "O", "mean": -1.38, "tensor": [[-1.65, 0.53, -0.4], [0.52, -1.51, 0.21], [-0.37, 0.21, -0.99]]}], "infrared_active_frequencies_cm-1": [152, 154, 170, 176, 182, 201, 212, 236, 241, 267, 292, 602, 636, 796, 896, 1363, 1576, 2064], "permittivity_that_each_adds": [0.01, 0.09, 0.23, 0.5, 0.61, 0.33, 0.08, 0.21, 0.39, 0.03, 0.18, 0.0, 0.0, 0.02, 0.02, 0.07, 0.07, 0.01], "other_optical_frequencies_cm-1": [100, 101, 130, 150, 159, 171, 174, 179, 193, 210, 227, 236, 277, 321, 601, 640, 820, 895, 1351, 1561, 2067], "highest_polar_longitudinal_frequency_cm-1": 2070}, "ground_state": {"method": "r²SCAN", "program": "dft", "energy_above_hull_meV_per_atom": 327, "magnetic_order": "none"}, "notes_on_the_results": {"notes": ["Of the 2.84 that the ions add to the mean permittivity, 0.61 comes from the vibration at 182 cm⁻¹ (kinetic energy 62% C and 35% Na), 0.50 from that at 176 cm⁻¹ (55% Na, 25% C and 19% O) and 0.39 from that at 241 cm⁻¹ (59% Na, 25% O and 17% C). The lowest vibration that adds 0.1 or more is at 170 cm⁻¹ (93% Na), and adds 0.23. The polar vibrations' mean frequency, weighted by what each adds and taken over inverse squares, is 205 cm⁻¹.", "The lowest optical vibration's kinetic energy is 39% Na, 32% C and 28% O, and the highest one's 100% C.", "The structure's symmetry forbids piezoelectricity."]}, "run_times": {"this_property": ["r²SCAN DFPT Γ-point phonons, permittivity and Born charges with their ground state (14 atoms, 48 k-points, further k-points of its own for the field's response): 17 s on 16 vCPUs (AMD EPYC)."]}}